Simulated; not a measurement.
{"material": "amorphous Sb₂₂Ge₈S₇₀", "nominal_atomic_percent": {"Ge": 8.0, "S": 70.0, "Sb": 22.0}, "how_its_cells_were_made": "A learned potential (a NEP) cooled 6 melts of about 100 atoms (starting temperature 1200 K) at 0.7 K/ps, under 0.3 GPa, and another, PET-MAD, annealed them. VASP, in r²SCAN+rVV10 without spin, then relaxed each glass's atoms and volume at 0 K. The melts were cooled under a load, which was chosen to bring six trial glasses near their measured densities. So fast a quench leaves more disorder than a real glass has, and the composition may really crystallise or unmix.", "cell": "Number 3 of 6. One cell's values scatter about the glass's.", "atoms_in_the_cell": {"Ge": 8, "S": 70, "Sb": 22}, "structure": {"method": "A learned potential's quench, last relaxed in r²SCAN+rVV10 by our DFT code.", "cubic_cell_side_angstrom": 14.004, "positions_angstrom": {"Ge": [[9.19, 12.94, 3.15], [7.79, 0.77, 12.28], [1.35, 10.71, 5.58], [4.71, 6.31, 4.02], [7.22, 7.24, 6.08], [9.62, 11.96, 11.9], [11.86, 6.53, 0.57], [11.74, 7.33, 3.97]], "S": [[8.63, 6.41, 9.97], [6.32, 11.09, 5.48], [5.02, 7.43, 5.97], [6.33, 0.15, 4.1], [12.45, 4.46, 1.38], [1.51, 0.65, 13.07], [8.12, 8.79, 7.33], [11.32, 10.8, 12.75], [13.87, 7.3, 3.39], [2.19, 9.1, 1.04], [13.37, 7.8, 13.69], [4.11, 9.88, 9.02], [3.85, 2.19, 1.84], [10.6, 5.81, 12.9], [13.7, 3.79, 12.13], [11.46, 9.15, 8.99], [4.0, 7.07, 12.46], [9.46, 2.11, 2.12], [2.3, 2.33, 5.88], [13.02, 11.8, 12.0], [8.95, 0.33, 1.24], [11.37, 12.91, 3.04], [7.48, 6.77, 13.69], [2.61, 2.46, 9.67], [2.13, 8.66, 5.87], [4.5, 11.35, 12.4], [3.17, 12.83, 1.46], [0.73, 11.24, 3.6], [11.31, 9.03, 5.38], [5.55, 12.08, 3.99], [2.79, 12.22, 6.4], [1.81, 5.71, 0.87], [8.18, 13.92, 4.91], [4.95, 7.88, 2.36], [9.94, 0.19, 12.04], [12.38, 6.04, 9.32], [7.89, 5.22, 6.77], [0.48, 11.05, 13.15], [6.68, 8.82, 11.01], [1.85, 12.55, 10.26], [11.23, 5.58, 5.18], [10.35, 2.72, 6.77], [8.16, 3.23, 10.2], [3.52, 9.36, 2.59], [5.89, 4.45, 3.74], [8.08, 7.24, 4.02], [2.65, 5.5, 4.15], [8.91, 11.45, 9.88], [11.02, 13.29, 6.56], [8.29, 10.93, 2.76], [11.94, 7.68, 10.3], [12.28, 1.07, 9.45], [7.92, 11.38, 13.18], [13.78, 10.82, 7.25], [5.54, 2.49, 7.79], [5.33, 11.47, 8.84], [13.28, 2.68, 8.66], [12.8, 0.16, 5.96], [1.05, 5.37, 7.3], [1.4, 8.09, 9.52], [7.06, 0.55, 0.47], [0.73, 1.06, 2.87], [10.56, 7.59, 2.07], [9.64, 4.63, 10.06], [7.77, 3.0, 12.25], [6.36, 14.0, 10.86], [8.31, 10.34, 4.69], [12.42, 0.98, 0.45], [4.15, 5.75, 9.23], [3.27, 3.47, 12.74]], "Sb": [[1.12, 3.44, 0.17], [3.05, 0.46, 3.41], [3.27, 4.59, 6.34], [11.64, 3.31, 13.3], [1.74, 5.63, 9.74], [12.74, 2.66, 6.26], [10.39, 7.52, 7.13], [10.09, 0.82, 8.25], [8.33, 4.83, 4.36], [13.81, 9.24, 1.83], [9.02, 7.75, 12.09], [3.84, 0.75, 13.83], [4.83, 3.5, 10.0], [5.77, 8.54, 13.3], [0.62, 13.36, 0.97], [6.6, 11.39, 10.98], [2.69, 10.37, 11.05], [3.48, 1.19, 7.75], [11.88, 1.37, 2.79], [4.1, 5.34, 0.21], [1.03, 12.89, 8.02], [0.28, 8.04, 7.33]]}}, "density": {"method": "The volume that VASP's r²SCAN+rVV10 gave after the learned potential's quench.", "known_error": "It was about 4% under the measured density in 32 chalcogenide glasses and films.", "g_per_cm3": 3.33}, "thermal_conductivity": {"method": "Calculated by the harmonic theory of Allen and Feldman, in r²SCAN+rVV10 without spin, by our plane-wave PAW DFT code. That relaxed the cell's atoms again at its volume, to 0.003 eV/Å, and found its force constants by perturbation theory, at 300 eV and Γ. They were interpolated to 4×4×4 wavevectors. The long-ranged forces of the Born charges are left out in this cell, where the filled and empty levels at that k-point, which may be a defect's, lie within 0.5 eV, and the levels there are smeared by 0.05 eV. A mode's diffusivity sums its couplings to the others by the heat flux, and we gave that sum's delta function a Gaussian's standard deviation of 0.54 meV, which is four spacings of the lower half of the modes. The modes have Bose–Einstein statistics, and the structure is frozen at every temperature. Anharmonicity, the long free paths of sound waves, any electrons' heat and a film's interfaces are left out.", "known_error": "It usually reads low, and it failed its check on changes. For about 35 chalcogenide glasses and films at room temperature, it gave a median of about 0.75 of the measured value, and 0.6 to 1.15 for eight in ten. Most bulk selenides read about 0.7, as did Ge₂Sb₂Te₅, the best-measured film, while one laboratory's films and two Te-rich glasses mostly read high. It followed the changes among bulk Ge–Ga–Se glasses, but among like tellurides it did worse than assuming none. Other temperatures are unchecked, and many such glasses soften or crystallise below 600 K.", "at_300_k_w_per_m_k": 0.163, "along_x_y_and_z_at_300_k_w_per_m_k": [0.184, 0.158, 0.147], "by_temperature_w_per_m_k": {"100 K": 0.14, "150 K": 0.152, "200 K": 0.158, "250 K": 0.161, "300 K": 0.163, "400 K": 0.165, "500 K": 0.166, "600 K": 0.166}}, "run_times": ["r²SCAN+rVV10 relaxation, perturbation theory and Allen–Feldman sums in our DFT code (100 atoms): 524 s on 16 vCPUs (AMD EPYC)."]}